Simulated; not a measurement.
{"formula": "TbVO4", "space_group": "I4_1/amd", "property": "the elastic constants, and the bulk, shear and Young's moduli, in a hybrid", "method": {"name": "small strains in a hybrid, starting from the crystal as relaxed in B3LYP", "program": "dft", "run_in": "B3LYP", "as_run": ["The DFT code strained the relaxed crystal in B3LYP. Its stresses are corrected for a coarse k-mesh by runs of r²SCAN."], "in_general": "The crystal is strained slightly along each independent direction, in the hybrid that relaxed it and its own magnetic order. Each cell's atoms are relaxed on a coarse k-mesh, and r²SCAN's change of stress on a fine one corrects for that, except in a magnetic or correlated insulator, or where a strain nearly closes r²SCAN's gap. The moduli are Hill's means at 0 K. The DFT code relaxes the crystal and each strained cell's atoms, and gives the stresses. Our own scripts combine them and fit the constants.", "caveats": ["Our PAW files hold the 4f electrons of Tb in the core, as those of a trivalent ion, so its 4f moments and levels are left out unless a method treats that shell by name."]}, "notes": ["The DFT code strained the relaxed crystal in B3LYP. Its stresses are corrected for a coarse k-mesh by runs of r²SCAN."], "caution": "Some of these results are doubtful; see the notes after them.", "structure": {"origin_choice": 2, "cell": {"a": 7.216, "c": 6.339}, "sites": [["Tb", "4a", 0, 0.75, 0.125], ["V", "4b", 0, 0.25, 0.375], ["O", "16h", 0, 0.0679, 0.2031]], "relaxed_in": "B3LYP", "starting_structure": "a measured one from the Crystallography Open Database"}, "values": {"bulk_modulus_in_GPa": 132, "shear_modulus_in_GPa": 53, "Young's_modulus_in_GPa": 139}, "notes_on_the_results": {"notes": ["Elastic constants in GPa (atoms relaxed under strains of about 1%, x along a and y in the plane of a and b): C₁₁ = 238, C₁₂ = 42.2, C₁₃ = 84.3, C₃₃ = 312, C₄₄ = 48.6, C₆₆ = 19.0.", "A polycrystal, by Hill's mean: bulk modulus 132 GPa, shear modulus 52.5 GPa, Young's modulus 139 GPa, Poisson's ratio 0.32. The crystal is so anisotropic that the mean is only a rough guide, since Reuss's and Voigt's bounds put the shear modulus between 43.4 and 61.7 GPa.", "Held at B3LYP's lattice and not its own, and with its atoms relaxed, r²SCAN gives a bulk modulus of 126 GPa and a shear modulus of 51.6 GPa."]}, "run_times": {"this_calculation": ["r²SCAN relaxation in a fixed cell for the elastic constants (12 atoms, 5×5×5 k-mesh, 4 steps): 25 s on 4 vCPUs (Intel Xeon).", "r²SCAN relaxation in a fixed cell for the elastic constants, 4 runs (12 atoms, 5×5×5 k-mesh): from 9 s (5 steps) to 15 s (4 steps) on 16 vCPUs, summing to 46 s.", "B3LYP relaxation in a fixed cell for the elastic constants, 4 runs (12 atoms, 3×3×3 k-mesh): from 50 s (3 steps) to 71 s (4 steps) on 16 vCPUs, summing to 4.2 min.", "r²SCAN single point for the elastic constants, 8 runs (12 atoms): from 6 s (3×3×3 k-mesh) to 14 s (5×5×5 k-mesh) on 4 vCPUs, summing to 69 s.", "Together these used 86 vCPU-minutes."]}}